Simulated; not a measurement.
{"formula": "Cs3Sc3TiS8", "space_group": "R-3m", "property": "band gap", "method": {"name": "HSE06, without phonons or spin–orbit coupling, but for the values that name the coupling", "program": "dft", "known_error": "In our tests on 150 semiconductors to which it gave 1 to 4 eV, HSE06 missed the measured gap by 0.3 eV on average, and was up to about 1 eV too narrow in ionic ones."}, "values": {"band_gap_eV": 1.92, "gap_type": "direct", "valence_top_at": "Γ", "conduction_bottom_at": "Γ", "least_direct_gap_eV": 1.92, "band_gap_with_spin_orbit_eV": 1.88}, "structure": {"cell": {"a": 7.478, "c": 24.234}, "sites": [["Cs", "9d", 0.5, 0, 0.5], ["Sc", "9e", 0.5, 0, 0], ["Ti", "3a", 0, 0, 0], ["S", "6c", 0, 0, 0.2755], ["S", "18h", 0.1598, 0.8402, 0.0566]], "relaxed_in": "r²SCAN+rVV10", "starting_structure": "a calculated one from the Alexandria database"}, "ground_state": {"method": "r²SCAN+rVV10", "program": "dft", "energy_above_hull_meV_per_atom": 47, "band_gap_eV": 1.22, "magnetic_order": "none"}, "notes_on_the_results": {"notes": ["The gap with spin–orbit coupling is HSE06's, less the 0.04 eV that the coupling takes from the gap in r²SCAN on this structure."]}, "run_times": {"this_property": ["HSE06 single point with band energies (15 atoms, 50 k-points, bands at 2 k-points): 65 s on 16 vCPUs (Intel Xeon).", "r²SCAN single point, 2 runs (15 atoms): 9 s (25 k-points) and 22 s (100 k-points) on 4 vCPUs (Intel Xeon).", "r²SCAN single point with band energies (15 atoms, 25 k-points, bands at 39 k-points): 10 s on 16 vCPUs (Intel Xeon).", "r²SCAN single point with band energies (15 atoms, 25 k-points, bands at 3 k-points): 10 s on 4 vCPUs (Intel Xeon).", "r²SCAN+SOC single point with band energies (15 atoms, 25 k-points, with a search for the band edges over many further k-points): 24 s on 16 vCPUs (Intel Xeon).", "Together these used 29 vCPU-minutes.", "Of these, the runs added for a study of the band edges with spin–orbit coupling (methods run: r²SCAN, r²SCAN+SOC) used 12 vCPU-minutes.", "A calculation may also rest on runs that weren't added for it."]}}